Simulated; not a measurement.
{"formula": "ZrCr5P3", "space_group": "P2_1/m", "property": "vacancy", "of": {"defect": "P vacancy", "site": ["P", "2e", 0.5699, 0.25, 0.8275], "charge": 0}, "method": {"name": "r²SCAN supercell, relaxed in a fixed cell", "program": "dft", "known_error": "In 25 pure metals the vacancy's energy was 0.3 eV from the measured one on average and up to 1.1 eV off; no alloy or metallic compound was checked, and of magnetic compounds only two oxides, whose O vacancies were 0.3 and 0.9 eV too high."}, "notes": ["It is in an antiferromagnetic supercell of 108 atoms that repeats every 9.5 Å.", "In the compound the chemical potential of P is at most its element's, and wherever it is lower, the vacancy costs less by as much.", "An element's sites are numbered in the order in which the structure lists them.", "The remaining notes are on the crystal's structure and ground state.", "r²SCAN puts the magnetic metals Cr, Fe and Co too low in energy beside many of their compounds, so one that has been made can seem unstable, most of all where that element is among its competing phases.", "r²SCAN can give a metal moments that are too large, or that the real one lacks, and can choose the wrong order.", "r²SCAN's large moments on Cr made several metals' volumes over 5% too large in our tests."], "structure": {"cell": {"a": 7.07, "b": 3.633, "c": 9.468, "beta": 99.87}, "sites": [["Zr", "2e", 0.1941, 0.25, 0.2789], ["Cr", "2e", 0.088, 0.25, 0.5928], ["Cr", "2e", 0.3723, 0.25, 0.0057], ["Cr", "2e", 0.4598, 0.25, 0.5778], ["Cr", "2e", 0.6828, 0.25, 0.2258], ["Cr", "2e", 0.8633, 0.25, 0.9932], ["P", "2e", 0.087, 0.25, 0.8344], ["P", "2e", 0.5699, 0.25, 0.8275], ["P", "2e", 0.7632, 0.25, 0.492]], "relaxed_in": "r²SCAN", "starting_structure": "a measured one from the Crystallography Open Database"}, "values": {"formation_energy_with_its_atom_put_in_its_element_eV": 3.59, "the_same_with_no_atom_moved_eV": 4.1, "element_as": "black P (space group Cmce; measured enthalpies usually start from red P or else from white P, which lies higher)", "change_of_net_moment_muB": 1.1}, "ground_state": {"method": "r²SCAN", "program": "dft", "energy_above_hull_meV_per_atom": 6, "magnetic_order": "antiferromagnetic"}, "notes_on_the_results": {"notes": ["Of the sites that DFT relaxed, the cheapest is P2.", "Relaxing moves the nearest atoms: 7 Cr by between 0.28 Å inwards and 0.06 Å outwards; 2 Zr by 0.09 Å outwards. The only distance that shortens by 0.4 Å or more, to under 3.6 Å, is Cr–Cr, from 3.49 to 3.01 Å.", "A learned potential (PET-OMat) gave DFT its first guesses, and found no other low minimum by pushing the atoms around this vacancy. Also relaxed: P1 from its first guess, 0.33 eV higher (its largest move is Cr's 0.39 Å and its shortest new contact is Cr–Cr at 3.01 Å); P3, 0.52 eV higher (its largest move is Cr's 0.22 Å and its shortest new contact is Cr–Cr at 3.22 Å); P1 from the undistorted crystal, 0.67 eV higher (its largest move is Cr's 0.20 Å). That comparison is only on the relaxation's coarser k-points."]}, "run_times": {"this_property": ["The learned potential PET-OMat, relaxations of a supercell with a vacancy (107 atoms, 3 defect positions): 61 s on 16 vCPUs (Intel Xeon).", "r²SCAN relaxation in a fixed cell, 5 runs (12 k-points, spin-polarised): from 2.2 min to 8.1 min (both of those: 107 atoms, 6 steps) on 16 vCPUs, summing to 22 min.", "r²SCAN single point, 6 runs (spin-polarised): from 26 s (36 atoms, 36 k-points) to 14 min (107 atoms, 96 k-points) on 16 vCPUs (Intel Xeon), summing to 31 min.", "Together these used 14 vCPU-hours.", "Its runs, timed or not, include those on the perfect crystal, but not any shared ones behind its element's energy."]}}